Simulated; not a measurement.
{"formula": "Cu2Zn", "space_group": "I4_1/amd", "property": "Bader charges", "method": {"name": "r²SCAN, with Bader's analysis of the density", "program": "our DFT code", "known_error": "In our tests on over 100 crystals, our DFT code's and VASP's mean charges of an element differed by 0.01 e in the median, and by about 0.3 e at most, in perchlorates, where our DFT code's match a calculation with all the electrons."}, "notes": ["A Bader charge is not an oxidation state: in a salt it's usually smaller, and in an alloy it also counts how the atoms share the space.", "Our own script averages the atoms' charges, and gives any maximum of the density on a bond between two like atoms of a non-metal or metalloid to those atoms.", "Electrons between the atoms, as in an electride, count as an atom's unless the density has a maximum there."], "structure": {"origin_choice": 2, "cell": {"a": 3.636, "c": 21.963}, "sites": [["Cu", "8e", 0, 0.25, 0.1255], ["Cu", "8e", 0, 0.25, 0.2922], ["Zn", "8e", 0, 0.25, 0.7934]], "relaxed_in": "r²SCAN", "starting_structure": "a calculated one from the Alexandria database"}, "values": {"mean_charges_e": {"Cu": -0.1, "Zn": 0.19}, "mean_basin_volumes_Å3": {"Cu": 12.2, "Zn": 12.0}}, "ground_state": {"method": "r²SCAN", "program": "our DFT code", "energy_above_hull_meV_per_atom": 3, "magnetic_order": "none"}, "run_times": {"this_property": ["Our DFT code, r²SCAN single point with Bader charges (12 atoms, 675 k-points): 34 s on 4 vCPUs (Intel Xeon)."]}}